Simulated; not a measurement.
{"formula": "Be2PN3", "space_group": "Cmc2_1", "property": "piezoelectric response", "method": {"name": "r²SCAN, from the Berry phases and stresses of strained cells, the Born charges and the vibrations at Γ, at 0 K", "program": "dft", "known_error": "In our tests of r²SCAN on three crystals like wurtzite, d₃₃ was 2 to 20% from the measured one, and a soft crystal's coefficients, or those whose electrons' and atoms' parts largely cancel, can be much further off."}, "notes": ["The coefficients are the independent ones of one domain, in Voigt's notation, with x along a and y in the plane of a and b. e is for a held strain, and d for a free crystal.", "The remaining notes are on the crystal's structure and ground state.", "The gap in r²SCAN is typically 20 to 30% too narrow, by our tests."], "caution": "Some of these results are doubtful; see the notes after them.", "values": {"largest_longitudinal_e_C_per_m2": 0.15, "largest_longitudinal_d_pC_per_N": 0.4, "largest_shear_d_pC_per_N": 1.1, "size_of_hydrostatic_d_pC_per_N": 0.1, "largest_longitudinal_g_mV_m_per_N": 5.3, "largest_thickness_coupling_k2_percent": 0.1, "largest_shear_thickness_coupling_k2_percent": 0.3, "largest_clamped_film_e31f_C_per_m2": 0.21, "largest_harvesting_figure_GPa": 0.6, "e_C_per_m2": {"e15": 0.12, "e24": 0.2, "e31": 0.08, "e32": 0.01, "e33": -0.04}, "d_pC_per_N": {"d15": 0.7, "d24": 1.1, "d31": 0.2, "d32": 0.0, "d33": -0.1}, "elastic_constants_GPa": {"C11": 507, "C12": 104, "C13": 69.2, "C22": 502, "C23": 72.4, "C33": 587, "C44": 180, "C55": 165, "C66": 189}}, "structure": {"cell": {"a": 8.428, "b": 4.873, "c": 4.564}, "sites": [["Be", "8b", 0.1714, 0.1613, 0], ["P", "4a", 0, 0.3236, 0.484], ["N", "4a", 0, 0.3509, 0.8554], ["N", "8b", 0.16, 0.1733, 0.3794]], "relaxed_in": "r²SCAN", "starting_structure": "a calculated one, made by putting other elements into a structure from the Materials Project or the Crystallography Open Database and relaxing it with the learned potential PET-OMat"}, "ground_state": {"method": "r²SCAN", "program": "dft", "energy_above_hull_meV_per_atom": 0, "magnetic_order": "none"}, "notes_on_the_results": {"notes": ["The longitudinal e is largest in size along (x, y, z) = (0.00, 0.83, 0.55), at +0.15 C/m². Of that, +0.45 comes from the electrons with the atoms held, and −0.30 from the atoms' shifts, to which the vibration at 771 cm⁻¹ (51% Be and 43% N, by kinetic energy) gives −0.22.", "A plate's most nearly longitudinal thickness vibration has a coupling k² of up to 0.1%, with the plate's normal along (x, y, z) = (0.00, 0.83, 0.56). Along it, the static permittivity with the cell held is 8.6, and the stiffness against stretching is 480 GPa. A shear thickness vibration's k² is up to 0.3%, with the normal along b.", "In a film that its substrate holds in the plane, the transverse coefficient e₃₁,f, which is the charge on its faces for a stretch in the plane, is up to 0.21 C/m² in size, with the film's normal along (x, y, z) = (0.00, 0.85, 0.52). The harvesting figure e₃₁,f²/ε is up to 0.6 GPa, with the normal along (x, y, z) = (0.00, 0.86, 0.51), where the film's relative permittivity is 8.6.", "In size, the largest longitudinal d is 0.4 pC/N, along (x, y, z) = (0.00, 0.83, 0.56). The largest voltage coefficient g of a plate with electrodes on its faces, which is d over the free crystal's permittivity, both along its normal, is 5.3 mV m/N, along (x, y, z) = (0.00, 0.84, 0.54). The largest shear coefficient of any cut is 1.1 pC/N in size, with the field along b, and the shear in a plane that contains the field. The hydrostatic coefficient, which is the polarisation that an equal pressure on all sides gives, is 0.1 pC/N in size. For a field along the polar axis, in whichever sense gives the larger result, the least of the three principal strain coefficients is −0.1 pC/N. That is no further from zero than its error of 0.8 pC/N, so its sign isn't settled.", "The electrons' and the atoms' parts largely cancel, so e and the figures that follow from it are rough."]}, "run_times": {"this_property": ["r²SCAN DFPT Γ-point phonons, permittivity and Born charges with their ground state (12 atoms, 90 k-points, 6×6×6 k-mesh for the field's response in a reduced basis): 70 s on 16 vCPUs (AMD EPYC).", "r²SCAN single point with Berry-phase polarisation, 7 runs (12 atoms, 150 k-points): 13 to 22 s each on 4 vCPUs, summing to 2.1 min.", "Together these used 27 vCPU-minutes."]}}